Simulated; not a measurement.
{"formula": "Zr5Al3N", "space_group": "P6_3/mcm", "property": "electric field gradients and quadrupole couplings", "method": {"name": "r²SCAN", "program": "dft", "known_error": "In our tests on 74 crystals, 83 quadrupole couplings of various elements lay typically 10% from the measured ones, and within 25% four times in five, though small ones can be far off."}, "notes": ["The gradients are for atoms at rest. Vzz is the tensor's principal value of largest size. A coupling is the size of eQVzz/h, for the isotope's tabulated quadrupole moment Q (Stone, IAEA, INDC(NDS)-0833, 2021). A site's number counts its element's sites in the structure's order."], "caution": "Some of these results are doubtful; see the notes after them.", "values": {"sites": {"Zr1": {"Vzz_1e21_V_per_m2": 2.04, "asymmetry": 0.0, "isotope": "91Zr", "quadrupole_coupling_size_MHz": 8.7, "highest_NQR_line_MHz": 2.61}, "Zr2": {"Vzz_1e21_V_per_m2": -1.3, "asymmetry": 0.99, "isotope": "91Zr", "quadrupole_coupling_size_MHz": 5.52, "highest_NQR_line_MHz": 1.46}, "Al": {"Vzz_1e21_V_per_m2": 1.49, "asymmetry": 0.11, "Vzz_axis": "along c", "isotope": "27Al", "quadrupole_coupling_size_MHz": 5.29, "highest_NQR_line_MHz": 1.58}, "N": {"Vzz_1e21_V_per_m2": -1.45, "asymmetry": 0.0, "isotope": "14N", "quadrupole_coupling_size_MHz": 0.717, "highest_NQR_line_MHz": 0.538}}}, "structure": {"cell": {"a": 8.228, "c": 5.644}, "sites": [["Zr", "4d", "1/3", "2/3", 0], ["Zr", "6g", 0.2228, 0, 0.25], ["Al", "6g", 0.597, 0, 0.25], ["N", "2b", 0, 0, 0]], "relaxed_in": "r²SCAN", "starting_structure": "a calculated one from the Materials Project"}, "ground_state": {"method": "r²SCAN", "program": "dft", "energy_above_hull_meV_per_atom": 52, "magnetic_order": "none"}, "notes_on_the_results": {"notes": ["By Löwdin's projections, Al's p orbital along the axis of Vzz holds 0.81 electrons, and the two across it 0.86 each on average. These counts move charge from anions to cations, so they compare only between sites with like neighbours, and to about 0.03 electron. In our tests an imbalance of under 0.2 electron followed the gradient poorly.", "At Zr1, Zr2 and N, a coarser mesh of k-points may change the gradient by up to a quarter, or by 0.04 × 10²¹ V/m² where it is small.", "Where the asymmetry is near 1, Vzz's sign and axis say little."]}, "run_times": {"this_property": ["r²SCAN single point with electric field gradients (18 atoms, 704 k-points): 6 s on 16 vCPUs (AMD EPYC).", "r²SCAN single point with electric field gradients (18 atoms, 324 k-points): 18 s on 4 vCPUs (AMD EPYC).", "r²SCAN single point (18 atoms, 324 k-points): 25 s on 4 vCPUs (AMD EPYC).", "Together these used 4.5 vCPU-minutes."]}}